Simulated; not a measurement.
{"formula": "Pd2PTe2", "space_group": "P6_3/mmc", "property": "relaxed structure and formation energy", "method": {"name": "r²SCAN+rVV10", "program": "dft", "known_error": "On layered crystals in our tests, it missed measured formation enthalpies by 0.08 eV per atom and volumes by 1.9% on average. Its competing phases and elements may have used any of our builds. Put on one zero, their energies agreed within 0.13 meV per atom in nine of ten, but about one magnetic run in fifty ended in another state."}, "notes": ["The values with spin–orbit coupling rest on a further run, with no atom moved. All the others leave it out.", "The hull is built from a list of measured and predicted phases of these elements, in the same method. Most of those were relaxed by a learned potential and then loosely by DFT, which in a few left the potential's cell as it was.", "In our tests the cohesive energies of 22 transition metals missed by 0.4 eV per atom on average, and a compound carries its elements' errors in proportion.", "The states at the Fermi level are averaged over about 0.1 eV.", "Our list of phases has no other structure of this formula, so none was compared."], "structure": {"cell": {"a": 3.877, "c": 15.957}, "sites": [["P", "2c", "1/3", "2/3", 0.25], ["Pd", "4e", 0, 0, 0.167], ["Te", "4f", "1/3", "2/3", 0.5775]], "relaxed_in": "r²SCAN+rVV10", "before_relaxation": {"source": "a guess, made by putting other elements into a known structure and scaling its cell", "space_group": "P6_3/mmc", "cell": {"a": 4.076, "c": 15.242}, "sites": [["P", "2c", "1/3", "2/3", 0.25], ["Pd", "4e", 0, 0, 0.1562], ["Te", "4f", "1/3", "2/3", 0.5808]]}}, "values": {"formation_energy_eV_per_atom": -0.245, "energy_above_hull_meV_per_atom": 165, "cohesive_energy_eV_per_atom": 3.73, "band_gap_eV": 0.0, "states_at_fermi_level_per_eV_per_atom": 0.51, "unenhanced_sommerfeld_coefficient_mJ_per_K2_per_mol_of_atoms": 1.21, "density_g_per_cm3": 7.98, "volume_Å3_per_atom": 20.77, "magnetic_order": "none", "formation_energy_with_spin_orbit_eV_per_atom": -0.241, "band_gap_with_spin_orbit_eV": 0.0, "states_at_fermi_level_with_spin_orbit_per_eV_per_atom": 0.53, "dimensions_of_bonding": 2, "is_polar": false, "nearest_neighbours_Å": {"Pd–P": 2.6, "Pd–Te": 2.66}, "neighbours": {"P": "6 Pd at 2.60 Å", "Pd": "3 P at 2.60 Å, 1 Pd at 2.65 Å and 3 Te at 2.66 Å", "Te": "3 Pd at 2.66 Å"}, "lowest_mixture_of_other_formulas": [{"formula": "PdTe2", "space_group": "P-3m1", "share_of_atoms": 0.6, "formation_energy_eV_per_atom": -0.349, "structure_is_from": "the Materials Project"}, {"formula": "PdP2", "space_group": "C2/c", "share_of_atoms": 0.24, "formation_energy_eV_per_atom": -0.493, "structure_is_from": "the Materials Project"}, {"formula": "Pd3P", "space_group": "Pnma", "share_of_atoms": 0.16, "formation_energy_eV_per_atom": -0.513, "structure_is_from": "the Materials Project"}], "energy_above_that_mixture_meV_per_atom": 165}, "notes_on_the_results": {"notes": ["DFT reaches this structure both by itself and after a learned potential has taken the relaxation's first steps. No distortion of lower symmetry was looked for, except any that an order of spins or orbitals brings, so the crystal may be unstable against one.", "Through its 3 P and 3 Te, Pd shares a face with 1 Pd, edges with 6 Pd, and corners with 6 Pd (Pd–P–Pd 129°).", "The strongest bonds, judged by their lengths, form layers, and the shortest contact between those is Te–Te at 3.33 Å.", "The formation energy is relative to fcc Pd (ferromagnetic in r²SCAN+rVV10, unlike the real metal; the moments lower that metal by about 10 meV per Pd atom), black P (measured enthalpies usually start from red P or else from white P, which lies higher) and trigonal Te.", "No lower state came from starting with parallel or opposed spins."]}, "run_times": {"relaxation_and_ground_state": ["The learned potential PET-MAD, first guess at the structure, which DFT may not use (10 atoms): 14 s on 4 vCPUs (AMD EPYC).", "r²SCAN+rVV10 single point, 9 runs (10 atoms): from 8 s (243 k-points, light settings) to 20 s (243 k-points, spin-polarised, light settings) on 4 vCPUs (AMD EPYC), summing to 2.1 min.", "r²SCAN+rVV10 single point, 3 runs (spin-polarised, light settings): from 7 s (10 atoms, 243 k-points) to 17 s (20 atoms, 150 k-points) on 16 vCPUs (AMD EPYC), summing to 40 s.", "r²SCAN+rVV10 relaxation, 3 runs (10 atoms): from 10 s (300 k-points, 6 steps) to 17 s (200 k-points, 11 steps) on 16 vCPUs (AMD EPYC), summing to 40 s.", "r²SCAN+rVV10 relaxation, 2 runs (10 atoms, 98 k-points): 12 s (4 steps) and 15 s (5 steps) on 4 vCPUs (AMD EPYC).", "r²SCAN+rVV10 single point with band energies (10 atoms, 300 k-points, bands at 123 k-points): 10 s on 16 vCPUs (AMD EPYC).", "r²SCAN+rVV10 single point with density of states (10 atoms, 128 k-points, 1,024-point k-mesh for the density of states): 9 s on 16 vCPUs (AMD EPYC).", "r²SCAN+rVV10+SOC single point with density of states (10 atoms, 128 k-points, 1,024-point k-mesh for the density of states): 22 s on 16 vCPUs (AMD EPYC).", "Together these used 43 vCPU-minutes."]}}